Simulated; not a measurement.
{"formula": "Li2SrGeS4", "space_group": "I-42m", "property": "point defect", "of": {"defect": "Eu on Sr's site"}, "method": {"name": "HSE06 supercell at one k-point, with the atoms held where r²SCAN left them after a search in PBEsol, and corrected for its size", "program": "VASP 6.6.1, with our DFT code for the band gap and the permittivities, and pydefect 0.10.1 for the correction", "known_error": "Levels of a 4f shell weren't checked against measurement, but in r²SCAN Eu's lay 1.1 and 2.9 eV nearer the valence band, in two crystals, than an empirical model of spectra puts them."}, "notes": ["Charges from +3 to −1 were calculated, in a supercell of 48 atoms whose images lie 10.2 Å apart. There, at one mean-value k-point, away from Γ, VASP relaxed 17 defect structures with PBEsol, and then, with r²SCAN, the best at each charge that the defect held. A relaxation stops, often at its first step in the second functional, once it is predicted to gain under 4 meV more in the first or 8 meV in the second, and that gain is counted. One that runs out of steps may have up to 50 meV left. The size correction (after Kumagai and Oba) uses a static permittivity of 8.7 to 9.9 by axis.", "Where Eu has a partly filled d or f shell, its levels are less sure, since its structures and spins come from semilocal functionals, and a hybrid too can misplace such a shell. Spin–orbit coupling is left out, though it is strong in the f shell of Eu.", "Each charge's spin was set by Hund's rule. Only the nearest neighbours are listed, so longer bonds may be left out.", "The remaining notes are on the crystal's structure and ground state.", "The gap in r²SCAN is typically 20 to 30% too narrow, by our tests."], "caution": "Some of these results are doubtful; see the notes after them.", "values": {"host_band_gap_eV": 3.25, "stable_charges": [1, 0], "transition_levels": [{"charges": "+1/0", "above_valence_band_eV": 0.4, "below_conduction_band_eV": 2.84}]}, "structure": {"cell": {"a": 6.56, "c": 7.822}, "sites": [["Li", "4d", 0, 0.5, 0.25], ["Sr", "2a", 0, 0, 0], ["Ge", "2b", 0, 0, 0.5], ["S", "8i", 0.1959, 0.1959, 0.3379]], "relaxed_in": "r²SCAN", "starting_structure": "a measured one from the Crystallography Open Database"}, "ground_state": {"method": "r²SCAN", "program": "our DFT code", "energy_above_hull_meV_per_atom": 0, "magnetic_order": "none"}, "notes_on_the_results": {"notes": ["VASP then ran HSE06 on two of the defect's structures and on the perfect cell, with the atoms held. Those are the states that were stable in r²SCAN or might become so, with any other spin that lay lowest in PBEsol but that neither of the two could hold, and the hybrid hasn't tested any other charge. The valence-band top is the perfect cell's highest level, moved by r²SCAN's step from its k-point to the true top, and the gap of 3.2 eV is HSE06's by our DFT code.", "As the Fermi level rises through the gap, the defect's charge goes from +1 to 0. (+1/0) lies 0.40 eV above the valence-band top and 2.84 eV below the conduction-band bottom. No negative state was found to be stable in the gap.", "Counting from the valence-band top, the study from r²SCAN's energies, in the same gap, has (+1/0) at 0.76 eV.", "At a charge of +1, with six unpaired electrons and 97% of the atoms' spin on one Eu, it has 8 S at 3.01 to 3.12 Å, where Sr had 8 S at 3.09 to 3.21 Å. At a charge of 0, with seven unpaired electrons and 99% of the atoms' spin on one Eu, it has 8 S at 3.06 to 3.19 Å, where Sr had 8 S at 3.09 to 3.21 Å.", "HSE06 often makes so wide a gap too narrow, by a few tenths of an eV or, in the widest, by over 2 eV, so levels may lie further from one edge or both than is given, and one just inside the true gap may be missed."]}, "run_times": {"this_property": ["Our DFT code, r²SCAN single point (8 atoms, 75 k-points): 6 s on 4 vCPUs (Intel Xeon).", "Our DFT code, HSE06 single point with band energies (8 atoms, 75 k-points, bands at 3 k-points): 24 s on 16 vCPUs (AMD EPYC).", "Our DFT code, r²SCAN single point with band energies (8 atoms, 5×5×5 k-mesh, bands at 4 k-points): 5 s on 4 vCPUs (Intel Xeon).", "Our DFT code, r²SCAN DFPT Γ-point phonons, permittivity and Born charges with their ground state (8 atoms, 5×5×5 k-mesh, further k-points of its own for the field's response): 18 s on 16 vCPUs (AMD EPYC).", "pydefect, finite-size charge corrections, 19 runs: 2 to 3 s each on 4 vCPUs, summing to 42 s.", "Its runs, timed or not, include those on the perfect crystal, and the semilocal search for the defect's structures."]}}